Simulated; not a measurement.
{"material": "amorphous In₅₆Al₂₃Sn₁₄Zn₇ oxide", "family": "amorphous oxide semiconductors", "design": {"base": "In", "second": "Zn", "second_percent": 7, "third": "Sn", "third_percent": 14, "fourth": "Al", "fourth_percent": 23}, "nominal_atomic_percent": {"Al": 9.07, "In": 22.09, "O": 60.55, "Sn": 5.52, "Zn": 2.76}, "method": "One cell of this glass, which learned potentials quenched from the melt and DFT then relaxed. One cell's values scatter about the glass's. Springs kept the hot anions from pairing. So fast a quench leaves more disorder than a real glass has, and the composition may really crystallise or unmix. VASP then calculated the cells in r²SCAN+rVV10 at one k-point, without spin. A cell counts as relaxed if no force is over 0.15 eV/Å. A learned potential proposes how the ions follow a strain or a field, and directions in which it slides are pinned. That can leave one cell's modulus a fifth too high. The moduli are Voigt's averages, an upper bound. Neighbours are counted within 1.32 times the cation's usual distance to its three nearest anions, and their means are over the cations. The mean bond length averages each kind of bond's median. The formation energy is from the elements' crystals and molecules, whose runs had their own cutoff and k-meshes, with no correction. The electrons' responses are plain r²SCAN's. ε∞ is from our DFT code, by perturbation theory on a 3×3×3 mesh, with the cells as VASP had relaxed them. The ions' part of κ is VASP's, with Born charges from a finite field at one k-point. The spectrum is VASP's, of independent electrons on a 3×3×3 mesh, with the empty bands raised by HSE06's shift. Tauc's line is fitted where α is 30,000 to 200,000 per cm, and no gap is given where it ends well below the cells' lowest transitions. The index is at 633 nm, from our DFT code's ε∞, with that spectrum's dispersion.", "check_against_measurements": {"summary": "Against measurements on dense films and bulk glasses of oxides and oxynitrides, this method's mean error, and its root-mean-square error in a change, were: density 1% low and 5% (45 cases); Young's modulus 18% low and 21% (29 cases); index 1% high and 3% (34 cases); dielectric constant κ 3% low and 37% (76 cases); Tauc gap 13% low and 23% (31 cases, and 1 with no value). Over amorphous materials of all sorts, they were 1% high and 2% for 50 bond lengths, and 1% high and 13% for 53 coordination numbers. No formation energy or thermal conductivity was compared. Those cases had ε∞ from VASP's finite field at one k-point, so the index and κ with our DFT code's ε∞ haven't been compared with measurements.", "properties": {"density": {"bar": "met", "least_change_taken_as_resolved": "12%"}, "Young's modulus": {"bar": "missed, with an error in a change of 21% (23% among films), against a bar of 11% and 64% for predicting no change", "least_change_taken_as_resolved": "26%"}, "refractive index": {"bar": "missed, with an error in a change of 4.1% among films, against a bar of 3.5% and 19% for predicting no change", "least_change_taken_as_resolved": "7%"}, "dielectric constant κ": {"bar": "missed, with an error in a change of 37% (45% among films), against a bar of 15% and 90% for predicting no change", "least_change_taken_as_resolved": "57%"}, "mean bond length": {"bar": "missed, with an error in a change of 2.7% among films, against a bar of 2% and 22% for predicting no change", "least_change_taken_as_resolved": "4%"}, "mean coordination number": {"bar": "missed, with an error in a change of 13% (15% among films), against a bar of 10% and 69% for predicting no change", "least_change_taken_as_resolved": "17%"}}}, "atoms_in_the_cell": {"Al": 9, "In": 23, "O": 63, "Sn": 6, "Zn": 3}, "density_g_per_cm3": 6.18, "youngs_modulus_gpa": 117.185, "mean_coordination": 5.439, "mean_bond_length_angstrom": 2.083, "formation_energy_ev_per_atom": -2.075, "static_dielectric_constant": 14.339, "refractive_index": 2.07, "bulk_modulus_gpa": 118.043, "shear_modulus_gpa": 43.904, "electronic_dielectric_constant": 4.096, "hse06_gap_between_levels_at_gamma_ev": 2.588, "failures": [], "structure_from_the_learned_potential": {"cubic_cell_side_angstrom": 10.91, "positions_angstrom": {"Al": [[0.416, 1.804, 9.071], [0.386, 3.196, 6.795], [7.824, 9.722, 0.257], [10.402, 7.289, 3.226], [5.99, 5.659, 3.461], [3.77, 2.248, 10.75], [9.06, 4.776, 2.379], [9.813, 6.379, 7.544], [7.909, 7.669, 5.347]], "In": [[0.887, 4.069, 0.767], [9.495, 9.579, 8.68], [6.246, 7.783, 8.891], [6.856, 1.334, 9.312], [9.315, 1.618, 1.052], [6.508, 4.008, 0.137], [9.3, 0.939, 6.091], [3.904, 3.198, 2.794], [4.129, 9.788, 10.33], [9.073, 6.898, 0.09], [0.992, 7.798, 6.198], [2.227, 10.286, 8.093], [2.191, 0.732, 1.899], [9.4, 4.189, 9.38], [3.89, 2.017, 7.83], [1.438, 7.065, 9.933], [9.565, 10.022, 3.238], [6.523, 2.157, 5.227], [1.563, 0.353, 5.05], [2.605, 5.79, 4.229], [5.99, 4.615, 7.973], [0.286, 9.918, 0.351], [0.591, 3.381, 3.823]], "O": [[0.021, 0.499, 1.877], [4.26, 1.339, 1.292], [6.746, 4.085, 6.12], [8.788, 6.151, 8.97], [5.115, 2.61, 9.628], [2.445, 1.045, 6.834], [10.358, 2.581, 10.338], [6.385, 7.007, 4.595], [4.376, 3.999, 0.802], [9.055, 8.108, 4.089], [5.842, 5.634, 9.871], [2.069, 2.417, 0.37], [7.488, 3.377, 9.057], [1.975, 9.505, 6.219], [8.57, 2.539, 4.936], [2.679, 8.626, 9.177], [10.167, 3.317, 2.058], [5.099, 7.994, 10.79], [7.217, 2.133, 0.746], [8.342, 4.827, 0.636], [9.957, 6.242, 1.929], [0.789, 6.334, 7.826], [10.03, 4.897, 4.061], [4.85, 9.491, 5.678], [9.206, 10.706, 10.651], [5.47, 6.614, 7.393], [0.527, 0.015, 9.226], [5.428, 9.807, 2.423], [7.547, 4.8, 3.413], [10.614, 8.246, 10.195], [2.961, 5.624, 9.526], [1.434, 3.197, 8.33], [2.531, 6.953, 0.99], [8.057, 0.139, 7.973], [8.103, 0.092, 2.126], [2.97, 6.591, 6.279], [7.99, 8.342, 1.341], [10.273, 1.904, 7.672], [4.1, 3.989, 7.334], [2.427, 10.159, 3.439], [1.967, 4.488, 2.635], [6.317, 10.7, 10.871], [0.091, 5.387, 10.387], [5.617, 6.238, 1.83], [2.388, 9.891, 0.754], [9.944, 4.433, 7.139], [4.532, 4.785, 4.001], [0.9, 7.056, 4.264], [7.412, 0.177, 5.261], [3.369, 0.771, 9.541], [0.09, 8.708, 2.258], [5.348, 9.69, 8.458], [5.58, 1.963, 3.424], [10.454, 10.502, 5.012], [10.106, 8.195, 7.26], [2.314, 1.996, 3.566], [7.314, 8.548, 6.725], [3.775, 7.578, 3.921], [7.916, 8.612, 9.724], [0.254, 2.114, 5.362], [5.748, 1.354, 7.109], [8.681, 6.322, 6.132], [1.568, 4.335, 5.864]], "Sn": [[6.378, 10.288, 6.806], [8.593, 4.478, 5.387], [4.735, 7.497, 5.763], [6.137, 0.713, 1.899], [2.432, 5.054, 7.619], [4.232, 6.112, 0.242]], "Zn": [[2.155, 8.45, 2.304], [4.206, 9.606, 3.859], [6.1, 8.115, 1.743]]}}, "structure_relaxed_by_dft": {"cubic_cell_side_angstrom": 10.885, "positions_angstrom": {"Al": [[0.423, 1.794, 9.064], [0.387, 3.169, 6.782], [7.814, 9.715, 0.283], [10.379, 7.269, 3.207], [5.987, 5.638, 3.457], [3.757, 2.253, 10.731], [9.044, 4.762, 2.368], [9.788, 6.367, 7.523], [7.894, 7.656, 5.341]], "In": [[0.889, 4.084, 0.763], [9.47, 9.562, 8.656], [6.245, 7.763, 8.879], [6.83, 1.323, 9.296], [9.293, 1.623, 1.044], [6.491, 4.005, 0.146], [9.27, 0.93, 6.081], [3.893, 3.2, 2.793], [4.124, 9.769, 10.32], [9.054, 6.884, 0.083], [0.979, 7.794, 6.172], [2.239, 10.263, 8.073], [2.185, 0.732, 1.903], [9.371, 4.172, 9.35], [3.873, 2.026, 7.817], [1.43, 7.049, 9.902], [9.536, 10.0, 3.234], [6.499, 2.156, 5.221], [1.552, 0.349, 5.043], [2.6, 5.789, 4.2], [5.978, 4.611, 7.954], [0.29, 9.891, 0.352], [0.592, 3.371, 3.818]], "O": [[0.017, 0.504, 1.885], [4.246, 1.334, 1.293], [6.731, 4.082, 6.103], [8.742, 6.139, 8.939], [5.1, 2.617, 9.608], [2.442, 1.05, 6.806], [10.337, 2.58, 10.318], [6.375, 6.989, 4.586], [4.356, 3.986, 0.804], [9.035, 8.081, 4.077], [5.83, 5.625, 9.846], [2.053, 2.416, 0.37], [7.471, 3.353, 9.036], [2.0, 9.477, 6.201], [8.546, 2.524, 4.917], [2.676, 8.598, 9.158], [10.152, 3.31, 2.054], [5.086, 7.974, 10.781], [7.197, 2.141, 0.775], [8.328, 4.812, 0.632], [9.953, 6.218, 1.909], [0.78, 6.319, 7.797], [10.013, 4.894, 4.049], [4.847, 9.47, 5.665], [9.187, 10.699, 10.615], [5.449, 6.605, 7.378], [0.543, 0.009, 9.215], [5.425, 9.786, 2.429], [7.537, 4.779, 3.398], [10.585, 8.229, 10.16], [2.953, 5.597, 9.502], [1.444, 3.179, 8.314], [2.512, 6.916, 0.99], [8.04, 0.149, 7.945], [8.076, 0.058, 2.089], [2.958, 6.577, 6.25], [7.976, 8.312, 1.345], [10.254, 1.884, 7.663], [4.094, 3.991, 7.298], [2.405, 10.139, 3.442], [1.971, 4.484, 2.625], [6.297, 10.682, 10.846], [0.081, 5.381, 10.34], [5.606, 6.201, 1.824], [2.39, 9.864, 0.758], [9.92, 4.41, 7.121], [4.527, 4.777, 4.01], [0.905, 7.051, 4.24], [7.386, 0.167, 5.23], [3.362, 0.775, 9.527], [0.082, 8.69, 2.241], [5.331, 9.674, 8.443], [5.563, 1.968, 3.421], [10.427, 10.45, 5.017], [10.075, 8.182, 7.235], [2.319, 1.996, 3.574], [7.303, 8.529, 6.726], [3.768, 7.573, 3.886], [7.899, 8.61, 9.714], [0.239, 2.095, 5.349], [5.726, 1.356, 7.092], [8.663, 6.305, 6.115], [1.56, 4.308, 5.844]], "Sn": [[6.364, 10.269, 6.793], [8.581, 4.462, 5.374], [4.719, 7.481, 5.743], [6.12, 0.717, 1.903], [2.424, 5.044, 7.59], [4.217, 6.095, 0.239]], "Zn": [[2.156, 8.421, 2.313], [4.186, 9.604, 3.851], [6.085, 8.089, 1.747]]}}, "run_times": ["r²SCAN response to a field in our DFT code, 4 runs (96 to 104 atoms): 25 to 30 s each on one H100."]}